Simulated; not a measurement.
{"formula": "Ca2AgFeO3Se", "space_group": "P4/nmm", "property": "relaxed structure and formation energy", "method": {"name": "r²SCAN", "program": "dft", "known_error": "On oxides and halides in our tests, it missed measured formation enthalpies by 0.07 eV per atom and volumes by 1% on average. Its competing phases and elements may have used one too. Put on one zero, their energies agreed within 0.13 meV per atom in nine of ten, but about one magnetic run in fifty ended in another state."}, "notes": ["A learned potential took the relaxation's first steps, and DFT finished it. No distortion of lower symmetry was looked for, except any that an order of spins or orbitals brings, so the crystal may be unstable against one.", "The hull is built from a list of measured and predicted phases of these elements, in the same method. Most of those were relaxed by a learned potential and then loosely by DFT, which in a few left the potential's cell as it was.", "In our tests the cohesive energies of 22 transition metals missed by 0.4 eV per atom on average, and a compound carries its elements' errors in proportion.", "A label such as Ca1 counts that element's sites, in the structure's order.", "Our list of phases has no other structure of this formula, so none was compared.", "Its gap is called direct or indirect in the zone of the magnetic cell, which is twice as large as the crystal's primitive cell and folds its bands.", "r²SCAN can choose the wrong magnetic order, or give one to a crystal that really has none."], "caution": "Some of these results are doubtful; see the notes after them.", "structure": {"origin_choice": 2, "cell": {"a": 3.877, "c": 16.014}, "sites": [["Ag", "2a", 0.75, 0.25, 0], ["Ca", "2c", 0.25, 0.25, 0.2136], ["Ca", "2c", 0.25, 0.25, 0.4191], ["Fe", "2c", 0.25, 0.25, 0.6747], ["O", "2c", 0.25, 0.25, 0.5577], ["O", "4f", 0.75, 0.25, 0.3053], ["Se", "2c", 0.25, 0.25, 0.8755]], "relaxed_in": "r²SCAN", "before_relaxation": {"source": "a calculated one from the Open Quantum Materials Database", "space_group": "P4/nmm", "origin_choice": 2, "cell": {"a": 3.915, "c": 15.721}, "sites": [["Ag", "2a", 0.75, 0.25, 0], ["Ca", "2c", 0.25, 0.25, 0.2103], ["Ca", "2c", 0.25, 0.25, 0.418], ["Fe", "2c", 0.25, 0.25, 0.678], ["O", "2c", 0.25, 0.25, 0.5583], ["O", "4f", 0.75, 0.25, 0.3026], ["Se", "2c", 0.25, 0.25, 0.8754]]}}, "values": {"formation_energy_eV_per_atom": -2.054, "energy_above_hull_meV_per_atom": 26, "cohesive_energy_eV_per_atom": 4.9, "band_gap_eV": 1.55, "gap_is_direct": true, "least_direct_gap_eV": 1.55, "density_g_per_cm3": 5.12, "volume_Å3_per_atom": 15.05, "magnetic_order": "antiferromagnetic", "kind_of_order_is_decided_in_this_method": true, "net_moment_μB_per_formula_unit": 0.0, "dimensions_of_bonding": 3, "is_polar": false, "nearest_neighbours_Å": {"Fe–O": 1.87, "Ca–O": 2.22, "Ag–Ag": 2.74, "Ag–Se": 2.78}, "neighbours": {"Ag": "4 Ag at 2.74 Å and 4 Se at 2.78 Å", "Ca1": "4 O at 2.43 Å and 4 Se at 3.09 Å [CaO₄Se₄ square antiprism]", "Ca2": "9 O (1 at 2.22, 4 at 2.66 and 4 at 2.77 Å)", "Fe": "5 O (1 at 1.87 and 4 at 1.96 Å), 4 Ca at 3.13 Å and 1 Se at 3.22 Å", "O1": "1 Fe at 1.87 Å and 5 Ca (1 at 2.22 and 4 at 2.77 Å)", "O2": "2 Fe at 1.96 Å (161° apart) and 4 Ca (2 at 2.43 and 2 at 2.66 Å)", "Se": "4 Ag at 2.78 Å, 4 Ca at 3.09 Å and 1 Fe at 3.22 Å"}, "shortest_distances_of_other_pairs_Å": {"Ca–Ca": 3.29, "Fe–Fe": 3.88, "Ag–Ca": 3.93}, "lowest_mixture_of_other_formulas": [{"formula": "Ca2Fe2O5", "space_group": "Pnma", "share_of_atoms": 0.562, "formation_energy_eV_per_atom": -2.422, "structure_is_from": "the Materials Project"}, {"formula": "Ag2Se", "space_group": "P2_12_12_1", "share_of_atoms": 0.188, "formation_energy_eV_per_atom": -0.132, "structure_is_from": "the Materials Project"}, {"formula": "CaO", "space_group": "Fm-3m", "share_of_atoms": 0.125, "formation_energy_eV_per_atom": -3.219, "structure_is_from": "the Materials Project"}, {"formula": "CaSe", "space_group": "Fm-3m", "share_of_atoms": 0.125, "formation_energy_eV_per_atom": -2.324, "structure_is_from": "the Materials Project"}], "energy_above_that_mixture_meV_per_atom": 26}, "notes_on_the_results": {"notes": ["Through its 4 Se, Ag shares edges with 4 Ag and 4 Ca, and corners with 4 Ag (Ag–Se–Ag 88°), 8 Ca and 4 Fe. Through its 4 O and 4 Se, Ca1 shares faces with 5 Ca and 4 Fe, edges with 4 Ag, and corners with 8 Ag and 8 Ca. Through its 9 O, Ca2 shares faces with 5 Ca and 4 Fe, edges with 4 Ca, and corners with 8 Ca and 1 Fe. Through its 5 O and 1 Se, Fe shares faces with 8 Ca, and corners with 4 Ag, 1 Ca and 4 Fe (Fe–O–Fe 161°).", "The formation energy is relative to fcc Ag, fcc Ca, ferromagnetic bcc Fe, O₂ molecules and trigonal Se.", "Without a U, the gap in r²SCAN of a compound with moments on an open d shell can be several times too narrow."]}, "run_times": {"relaxation_and_ground_state": ["The learned potential PET-OMat, first guess at the structure, which DFT may not use (16 atoms): 11 s on 4 vCPUs (AMD EPYC).", "r²SCAN single point, 5 runs (16 atoms): from 17 s (196 k-points, light settings) to 49 s (196 k-points, spin-polarised, light settings) on 4 vCPUs (AMD EPYC), summing to 2.4 min.", "r²SCAN single point, 7 runs (spin-polarised): from 14 s (16 atoms, 256 k-points, light settings) to 48 s (32 atoms, 100 k-points) on 16 vCPUs (AMD EPYC), summing to 3.2 min.", "r²SCAN relaxation, 2 runs (spin-polarised): 21 s (16 atoms, 196 k-points, 6 steps) and 26 s (32 atoms, 16 k-points, 5 steps) on 16 vCPUs (AMD EPYC).", "r²SCAN single point with band energies, 2 runs (32 atoms, 100 k-points, spin-polarised): 59 s (bands at 9 k-points) and 64 s (bands at 38 k-points) on 16 vCPUs (AMD EPYC).", "Together these used 1.8 vCPU-hours."]}}